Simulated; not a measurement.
{"formula": "TlPbBiCl6", "space_group": "P-31c", "property": "refractive index and optical absorption", "method": {"name": "r²SCAN with spin–orbit coupling, by independent particles, with the shift that would give HSE06's gap without the coupling, and without excitons, local fields or phonons", "program": "dft", "known_error": "In our tests it missed 15 measured gaps of compounds of Tl, Pb or Bi by 0.4 eV on average, mostly too low, and eight refractive indices were 4% too high."}, "notes": ["Each transition is smeared by 0.1 eV, which limits how well an onset is placed.", "In our tests on five halides of Tl or Pb, HSE06's gap with the coupling was 0.4 to 1.0 eV narrower than the measured one.", "The remaining notes are on the crystal's structure and ground state.", "Without spin–orbit coupling, the gap in r²SCAN+rVV10 of a compound of Pb, Bi or Po can be far wider than the real one, as it is in PbTe and Bi₂Te₃.", "With spin–orbit coupling a gap in r²SCAN+rVV10 is usually too narrow, so it needn't be nearer the real one than the gap without."], "values": {"refractive_index_at_long_wavelengths": 2.04, "electronic_permittivity": 4.17, "refractive_index_at_589_nm": 2.15, "refractive_index_at_589_nm_by_polarisation": {"across c": 2.16, "along c": 2.13}, "birefringence_at_long_wavelengths": 0.036, "birefringence_at_589_nm": 0.036, "abbe_number": 11, "onset_of_direct_absorption_at_1_per_μm_eV": 2.9, "onset_above_band_gap_eV": 0.07, "onset_of_direct_absorption_at_10_per_μm_eV": 3.55, "direct_absorption_at_589_nm_per_μm": 0, "efficiency_of_an_ideal_solar_cell_0.5_μm_thick_by_direct_absorption_percent": 5.5}, "structure": {"cell": {"a": 7.323, "c": 12.894}, "sites": [["Tl", "2b", 0, 0, 0], ["Pb", "2c", "1/3", "2/3", 0.25], ["Bi", "2d", "2/3", "1/3", 0.25], ["Cl", "12i", 0.018, 0.3763, 0.6281]], "relaxed_in": "r²SCAN+rVV10", "starting_structure": "a calculated one from the Alexandria database"}, "ground_state": {"method": "r²SCAN+rVV10", "program": "dft", "energy_above_hull_meV_per_atom": 60, "magnetic_order": "none"}, "notes_on_the_results": {"notes": ["Every transition is moved up by 0.44 eV, which without the coupling would make the least direct gap 3.69 eV, as in HSE06. The coupling narrows r²SCAN's least direct gap by 0.86 eV, to 2.39 eV, which the shift makes 2.83 eV. It narrows r²SCAN's band gap by 0.86 eV, and the same change turns the 3.69 eV in HSE06 into 2.83 eV.", "Some polarisation reaches 1 per μm at 2.85 eV, and at 2.96 eV all of them do, a spread of 0.11 eV. By axis, it is first reached at 2.96 eV across c and 2.85 eV along c.", "Up to 10 eV, the mean ε₂, smoothed by 0.1 eV, has peaks of 2.5 at 3.8 eV, 5.6 at 5.7 eV and 5.4 at 6.7 eV.", "Sunlight (AM1.5G) offers 2.9 mA/cm² above the band gap of 2.83 eV, of which a film 500 nm thick on a mirror, with no reflection at its front, absorbs 2.4. With only the radiative loss of a perfect absorber with that gap, a film's efficiency would be 5.5%.", "Without the coupling, by the same functional and shift, absorption would reach 1 per μm at 3.81 eV, which is 0.12 eV above its band gap of 3.69 eV; the spread between polarisations would be 0.49 eV; the index at 589 nm would be 2.06; the Abbe number would be 18.0; a film's efficiency would be 0.3%."]}, "run_times": {"this_property": ["r²SCAN single point, 2 runs (18 atoms): 12 s (32 k-points) and 15 s (75 k-points) on 4 vCPUs (Intel Xeon).", "r²SCAN single point with band energies (18 atoms, 32 k-points, bands at 24 k-points): 10 s on 16 vCPUs (Intel Xeon).", "r²SCAN single point with band energies (18 atoms, 32 k-points, bands at 3 k-points): 13 s on 4 vCPUs (Intel Xeon).", "HSE06 single point with band energies (18 atoms, 12 k-points, bands at 3 k-points): 50 s on 16 vCPUs (Intel Xeon).", "r²SCAN+SOC single point with band energies (18 atoms, 32 k-points, with a search for the band edges over many further k-points): 9 s on 16 vCPUs (AMD EPYC).", "r²SCAN+SOC single point with independent-particle optics (18 atoms, 48 k-points, 1,296-point k-mesh for the optics, 374 bands): 15 min on 16 vCPUs (Intel Xeon).", "r²SCAN single point with independent-particle optics (18 atoms, 48 k-points, 1,296-point k-mesh for the optics, 187 bands): 95 s on 16 vCPUs (Intel Xeon).", "r²SCAN single point with independent-particle optics (18 atoms, 48 k-points, 187 bands, k·p interpolation between the k-points): 2.1 min on 4 vCPUs (Intel Xeon).", "Together these used 4.8 vCPU-hours."]}}